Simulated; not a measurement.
{"subject": "Diffusion of one Zr adatom on bare RuAl(110)", "series": ["Adatoms on bare RuAl(110), in which the adatom changes", "Zr adatoms on bare faces of compounds and semiconductors, in which the substrate changes"], "substrate": "The cell has Al₃₂Ru₃₂ and one adatom, in 11.91 × 10.31 Å at 125°, and is 21.8 Å high. The slab was cut from the bulk crystal, with 4 atomic layers. The lowest 2 are held at the bulk's places. Its lattice constants are r²SCAN+rVV10's. In r²SCAN+rVV10 this slab is slightly lower with weak magnetic moments, which may be an artefact of the functional. The clean slab was relaxed in each semilocal method, also from one random shake, which found nothing lower by over 0.02 eV.", "method": {"rev-vdW-DF2": "Plane-wave PAW in the DFT code, with a cutoff of 420 eV (the middle of a smooth one), 3 × 3 k-points centred on Γ, Gaussian smearing of 0.15 eV extrapolated to zero, and a dipole correction. Sites and saddles were run without spin, unless a test of each found a lower magnetic state. Each site and saddle is converged to 0.03 eV/Å on DFT's own forces, and each saddle's DFT curvature along its path is negative or nearly zero, unless a doubt says otherwise. Forces had an SCF tolerance of 1e-6 eV an atom, which is looser than the default. Each energy had the default, and the program's search for lower electronic states. In a magnetic slab that search keeps the order of the slab's moments.", "r²SCAN+rVV10": "Converged in the same way in the same cell, with a cutoff of 450 eV. Its points began at rev-vdW-DF2's, and it had no search of its own for other sites or paths.", "RPBE": "Converged in the same way in the same cell, with a cutoff of 420 eV. Its points began at rev-vdW-DF2's, and it had no search of its own for other sites or paths.", "search": "The learned potential PET-MAD-S v1.6.0 and then PET-OMat-S v1.0.0, corrected to this case's 18 rev-vdW-DF2 points, proposed the structures. From 9 unlike places it found 2 sites and traced 2 paths between sites. Exchange with the surface's atoms isn't covered. Every energy here is DFT's, but which sites a saddle joins, and the stability of each point in other directions, rest on that corrected potential.", "left_out": "The energies have no zero-point or thermal part, and no spin–orbit coupling. The cell is neutral, and the surface has no defects but those named."}, "known_errors": ["Against 87 measured barriers on flat faces, mostly of metals, r²SCAN+rVV10's median error is 26% (0.08 eV), more often too high than too low, which misses our mark of 20%. Between cases that share an adatom or a substrate and differ by over 0.1 eV, it has the right order in 169 of 186 pairs, with a mean error of 47% of the mean difference. The measurements have errors too, and those of different laboratories sometimes differ severalfold. Only 9 of them aren't on metals (Ge(001), Si(001), TiO2(110), graphene), and there the median error is 31% (0.09 eV), or 26% in PBEsol.", "Against 26 measured adsorption energies of metal atoms, nearly all on metals, r²SCAN+rVV10's median error is 26% (0.53 eV; always guessing the measured median gives 15%), and it binds too strongly in 21. That misses our mark of 10%.", "A harder search from other starts, begun on another potential, was made for 19 random cases of this sort (4 slower ones, on the less symmetric faces above all, had not ended, and may do worse). It changed 1 of 18 barriers by over 0.03 eV (+0.12 eV), and 3 more had a value in only one of the searches. Rearranged structures are only met by chance, and it met one over 0.1 eV below the usual search's lowest in 4 of those cases. In one its lowest site was 0.1 eV (3%) lower.", "Thicker or wider slabs of this sort weren't tried with an adatom."], "meanings": "An adsorption energy is from the clean slab and the free atom, and is negative where the atom binds. A barrier for hopping is the highest saddle on the lowest route that was found from the adatom's lowest site to a copy of it, less that site's energy. A structure counts as rearranged, and not as a site, if an atom of the slab has left its place, or if the adatom lies over 2 Å below where it would touch the slab from above (by covalent radii).", "doubts": ["Some of these results are doubtful; see the notes after them."], "energies_eV": {"barrier for hopping, in the easiest direction": {"rev-vdW-DF2": 1.185, "r²SCAN+rVV10": 1.16, "RPBE": 1.097}, "barrier for hopping, in any other direction": {"rev-vdW-DF2": 1.205, "r²SCAN+rVV10": 1.172, "RPBE": 1.125}, "adsorption energy": {"rev-vdW-DF2": -7.038, "r²SCAN+rVV10": -6.696, "RPBE": -6.214}}, "agreement_between_methods": ["The barrier for hopping spans 0.088 eV among these 3 methods, or 8% of their mean size.", "The adsorption energy spans 0.824 eV among these 3 methods, or 12% of their mean size.", "In RPBE the saddle that is given here for another direction is the lower one, so there it gives the easiest direction's barrier.", "They agree on the sign of each energy that more than one of them gives."], "rates_per_second": {"about": "At 25, 100, 250 and 400 °C, for crossing one copy of that saddle from the site that its barrier counts from, by transition-state theory with no tunnelling or recrossing. Every method takes rev-vdW-DF2's prefactors, which treat the adatom alone, on a held slab, as a quantum harmonic oscillator. The prefactors haven't been checked against measurements, and an error of 0.1 eV in a barrier changes a rate 49-fold at 25 °C and 5.6-fold at 400 °C.", "hopping, in the easiest direction": {"prefactor": "8.8e12, 8.7e12, 8.7e12, 8.7e12 (from vibrations of 3.0, 3.2 and 6.8 THz at the site, and 1.0 and 7.4 THz across the saddle)", "rev-vdW-DF2": "8.2e-8, 8.6e-4, 3.3e1, 1.2e4", "r²SCAN+rVV10": "2.2e-7, 1.9e-3, 5.8e1, 1.8e4", "RPBE": "2.5e-6, 1.3e-2, 2.3e2, 5.3e4", "fastest_over_slowest": "31, 15, 7, 4.6"}, "hopping, in any other direction": {"prefactor": "3.7e12, 3.7e12, 3.7e12, 3.7e12 (from vibrations of 3.0, 3.2 and 6.8 THz at the site, and 2.8 and 6.5 THz across the saddle)", "rev-vdW-DF2": "1.6e-8, 2.0e-4, 9.0e0, 3.5e3", "r²SCAN+rVV10": "5.7e-8, 5.5e-4, 1.9e1, 6.1e3", "RPBE": "3.6e-7, 2.4e-3, 5.3e1, 1.4e4", "fastest_over_slowest": "23, 12, 5.9, 4"}}, "routes_in_rev-vdW-DF2": {"barrier for hopping, in the easiest direction": "The route runs along [001]. On the corrected potential the route has 1 move, of 3.0 Å, and advances by (3.0, 0.0) Å.", "barrier for hopping, in any other direction": "The route runs across [001]. On the corrected potential the route has 2 moves, of 2.5 and 2.6 Å, and advances by (0.0, 4.2) Å."}, "sites_and_saddles_in_rev-vdW-DF2": {"lowest site": {"nearest_neighbours_A": "2 Ru at 2.40", "height_over_the_clean_slab's_outermost_atom_A": 1.88, "most_displaced_atom_of_the_slab": "Al, by 0.08 Å", "adatom's_Bader_charge_e": 0.9, "adatom's_Hirshfeld_moment_muB": 0.0, "change_in_the_work_function_eV": -0.89, "atoms_around_the_adatom_A": "Zr 0.00 0.00 0.00; Ru 1.50 0.00 -1.88; Ru -1.50 0.00 -1.88; Al 0.00 2.18 -1.92; Al 0.00 -2.18 -1.92; Al 0.00 0.00 -4.02; Al 2.97 2.12 -1.86; Al 2.97 -2.12 -1.86; Al -2.97 2.12 -1.86; Al -2.97 -2.12 -1.86"}, "saddle of the hop in the easiest direction": {"energy_over_the_lowest_site_eV": 1.185, "nearest_neighbours_A": "1 Ru at 2.18", "height_over_the_clean_slab's_outermost_atom_A": 1.92, "most_displaced_atom_of_the_slab": "Ru, by 0.22 Å", "adatom's_Bader_charge_e": 0.94, "adatom's_Hirshfeld_moment_muB": 0.0, "change_in_the_work_function_eV": -0.79, "adatom's_rough_share_of_the_motion_along_the_path": 0.9, "atoms_around_the_adatom_A": "Zr 0.00 0.00 0.00; Ru 0.00 -0.14 -2.18; Al -1.50 2.02 -1.90; Al 1.50 2.02 -1.90; Al 1.51 -2.27 -1.89; Al -1.51 -2.27 -1.89; Ru -2.94 -0.12 -1.87; Ru 2.94 -0.12 -1.87"}, "saddle of the hop in another direction": {"energy_over_the_lowest_site_eV": 1.205, "nearest_neighbours_A": "1 Ru at 2.27", "height_over_the_clean_slab's_outermost_atom_A": 1.92, "most_displaced_atom_of_the_slab": "Al, by 0.26 Å", "adatom's_Bader_charge_e": 0.88, "adatom's_Hirshfeld_moment_muB": 0.0, "change_in_the_work_function_eV": -0.9, "adatom's_rough_share_of_the_motion_along_the_path": 0.79, "atoms_around_the_adatom_A": "Zr 0.00 0.00 0.00; Ru 0.28 -1.22 -1.90; Al -1.38 0.90 -2.11; Al 1.87 0.85 -1.98; Ru 0.25 2.79 -1.81; Ru -2.72 -1.25 -1.87; Ru 3.27 -1.30 -1.92; Al -1.25 -3.35 -1.88; Ru 0.27 0.81 -4.03"}}, "clean_surface": {"work_function_eV": {"rev-vdW-DF2": 4.91, "r²SCAN+rVV10": 4.83, "RPBE": 4.59}, "top_layer's_d_band_centre_from_the_Fermi_level_eV": {"rev-vdW-DF2": {"Ru": -0.86}}, "largest_Hirshfeld_moment_of_an_atom_muB": {"rev-vdW-DF2": 0.0, "r²SCAN+rVV10": 0.32, "RPBE": 0.0}}, "free_atom": {"moment_muB": {"rev-vdW-DF2": 2.0, "r²SCAN+rVV10": 4.0, "RPBE": 2.0}, "note": "Each is that method's lowest state, while the real atom has 2 unpaired electrons (by ASE's table)."}, "notes_on_the_results": {"doubts": ["For the lowest site and saddle of the hop in another direction, the program warned in r²SCAN+rVV10 that it couldn't confirm the electronic state as the lowest.", "The clean slab is magnetic in r²SCAN+rVV10 (up to 0.32 μB on an atom), but not in rev-vdW-DF2 and RPBE. That magnetism may be an error of the functional, which its values then carry."]}, "run_times": ["r²SCAN+rVV10 relaxation of a clean slab (64 atoms): 1,254 s on 16 vCPUs (AMD EPYC).", "rev-vdW-DF2 relaxation of a clean slab, 2 runs (64 atoms): 90 to 283 s each on 16 vCPUs (AMD EPYC).", "search for sites and paths on the learned potential PET-MAD-S v1.6.0 (65 atoms): 62 s on 8 vCPUs (Intel Xeon).", "rev-vdW-DF2 single points that steer the search in the DFT code, 5 runs (65 atoms): 10 to 13 s each on one H100.", "search for sites and paths on the learned potential PET-OMat-S v1.0.0, corrected to the DFT points so far, 3 runs (65 atoms): 72 to 158 s each on 8 vCPUs (AMD EPYC, Intel Xeon).", "rev-vdW-DF2 points that settle a minimum, and its search for lower states, in the DFT code (65 atoms): 31 s on one H100.", "rev-vdW-DF2 points that settle a saddle, and its search for lower states, in the DFT code, 2 runs (65 atoms): 30 to 32 s each on one H100.", "rev-vdW-DF2 single point of a clean slab, with the search for lower states, in the DFT code (64 atoms): 183 s on 16 vCPUs (AMD EPYC).", "rev-vdW-DF2 states of a free atom in the DFT code (1 atoms): 60 s on 8 vCPUs (AMD EPYC).", "rev-vdW-DF2 single points for the adatom's vibrations in the DFT code, 3 runs (65 atoms): 18 to 24 s each on one H100.", "r²SCAN+rVV10 single point of a clean slab, with the search for lower states, in the DFT code (64 atoms): 363 s on 16 vCPUs (AMD EPYC).", "r²SCAN+rVV10 states of a free atom in the DFT code (1 atoms): 291 s on 8 vCPUs (AMD EPYC).", "r²SCAN+rVV10 points that settle a minimum, and its search for lower states, in the DFT code (65 atoms): 74 s on one H100.", "r²SCAN+rVV10 points that settle a saddle, and its search for lower states, in the DFT code, 2 runs (65 atoms): 70 to 74 s each on one H100.", "RPBE relaxation of a clean slab, 2 runs (64 atoms): 79 to 199 s each on 16 vCPUs (AMD EPYC).", "RPBE single point of a clean slab, with the search for lower states, in the DFT code (64 atoms): 186 s on 16 vCPUs (AMD EPYC).", "RPBE states of a free atom in the DFT code (1 atoms): 22 s on 8 vCPUs (AMD EPYC).", "RPBE points that settle a minimum, and its search for lower states, in the DFT code (65 atoms): 31 s on one H100.", "RPBE points that settle a saddle, and its search for lower states, in the DFT code, 2 runs (65 atoms): 27 to 33 s each on one H100."]}